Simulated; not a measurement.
{"material": "amorphous In₆₆Ga₃₄ oxide", "nominal_atomic_percent": {"Ga": 13.6, "In": 26.4, "O": 60.0}, "how_its_cells_were_made": "The learned potential PET-MAD-S 1.6 cooled 6 melts of about 100 atoms (starting temperature 3200 to 3500 K) at 70 to 78 K/ps, with its pressure corrected to DFT's, to 45% of their starting temperature, and then to 300 K in a few ps. VASP, in r²SCAN+rVV10 without spin, then relaxed each glass's atoms and volume at 0 K. Springs kept the hot anions from pairing. So fast a quench leaves more disorder than a real glass has, and the composition may really crystallise or unmix.", "cell": "Number 5 of 6. One cell's values scatter about the glass's.", "atoms_in_the_cell": {"Ga": 14, "In": 26, "O": 60}, "structure": {"method": "A learned potential's quench, last relaxed in r²SCAN+rVV10 by our DFT code.", "cubic_cell_side_angstrom": 10.778, "positions_angstrom": {"Ga": [[8.85, 5.72, 5.82], [5.86, 3.24, 0.96], [2.3, 9.47, 5.02], [8.26, 6.63, 0.82], [2.9, 6.29, 9.31], [2.92, 2.98, 10.47], [4.91, 9.04, 3.81], [10.69, 4.28, 0.75], [4.58, 3.42, 8.09], [6.68, 3.78, 5.99], [5.83, 5.96, 10.15], [10.63, 6.72, 3.12], [4.45, 0.16, 9.83], [10.18, 9.7, 4.94]], "In": [[6.9, 0.72, 8.6], [1.62, 1.19, 7.46], [9.92, 9.69, 1.92], [0.62, 4.19, 5.32], [0.62, 7.29, 7.24], [1.3, 0.34, 10.71], [4.47, 8.27, 7.58], [8.53, 1.66, 0.83], [9.89, 10.4, 8.59], [9.19, 1.7, 6.18], [6.8, 9.38, 1.12], [3.12, 6.57, 4.55], [8.43, 3.82, 3.39], [7.31, 8.78, 5.61], [4.59, 0.84, 6.26], [6.07, 6.2, 2.89], [0.65, 4.06, 8.54], [0.28, 7.46, 10.54], [6.78, 0.81, 3.76], [3.65, 3.54, 5.01], [3.71, 0.95, 2.44], [2.85, 8.57, 1.53], [7.96, 3.88, 8.99], [8.08, 7.68, 8.35], [3.11, 5.32, 1.76], [0.54, 1.89, 3.14]], "O": [[10.51, 0.07, 6.53], [3.36, 10.29, 0.35], [1.89, 3.24, 3.91], [10.52, 5.45, 6.84], [4.64, 7.07, 9.38], [8.17, 4.31, 6.97], [1.75, 4.1, 0.81], [2.57, 7.54, 7.9], [4.2, 1.95, 9.48], [7.8, 6.13, 9.78], [1.81, 1.31, 1.65], [4.62, 1.77, 4.22], [1.21, 10.4, 8.79], [6.0, 2.1, 7.34], [2.64, 0.13, 5.98], [8.9, 7.5, 6.32], [0.83, 8.48, 5.46], [4.28, 5.06, 3.54], [1.68, 6.61, 3.0], [6.53, 8.03, 3.82], [8.43, 10.43, 4.99], [7.0, 2.55, 2.32], [9.75, 8.26, 3.47], [0.91, 9.08, 0.91], [5.03, 4.36, 6.38], [8.75, 1.67, 8.27], [4.22, 7.53, 2.73], [8.9, 8.35, 0.56], [9.91, 0.3, 0.02], [3.02, 9.82, 3.34], [7.12, 2.59, 10.46], [0.97, 6.0, 9.2], [3.16, 4.4, 9.12], [1.45, 2.25, 9.55], [9.84, 3.99, 9.94], [10.26, 6.08, 1.25], [5.73, 10.22, 5.17], [0.16, 10.67, 3.54], [7.3, 5.13, 4.7], [2.53, 6.86, 0.34], [3.29, 2.47, 6.93], [5.92, 4.43, 9.03], [4.74, 10.31, 8.09], [7.45, 2.36, 5.04], [7.77, 5.29, 1.98], [9.95, 5.39, 4.2], [6.36, 7.67, 7.12], [2.37, 5.21, 5.84], [9.89, 3.0, 1.84], [5.45, 10.37, 2.47], [9.95, 2.73, 4.51], [5.2, 5.02, 0.91], [7.96, 9.76, 8.12], [6.44, 7.36, 0.93], [3.82, 8.32, 5.4], [6.22, 10.69, 10.4], [8.1, 0.0, 2.11], [0.36, 2.79, 6.94], [10.16, 8.18, 8.75], [4.13, 2.64, 1.22]]}}, "density": {"method": "The volume that VASP's r²SCAN+rVV10 gave after the learned potential's quench.", "known_error": "It was 4% from the measured density (root mean square) in 45 oxide glasses and dense films.", "g_per_cm3": 6.53}, "thermal_conductivity": {"method": "Calculated by the harmonic theory of Allen and Feldman, in r²SCAN+rVV10 without spin, by our plane-wave PAW DFT code. That relaxed the cell's atoms again at its volume, to 0.003 eV/Å, and found its force constants by perturbation theory, at 500 eV and Γ. They were interpolated to 4×4×4 wavevectors, with the long-ranged forces of the Born charges. A mode's diffusivity sums its couplings to the others by the heat flux, and we gave that sum's delta function a Gaussian's standard deviation of 1 meV, which is four spacings of the lower half of the modes. The modes have Bose–Einstein statistics, and the structure is frozen at every temperature. Anharmonicity, the long free paths of sound waves, any electrons' heat and a film's interfaces are left out.", "known_error": "It usually reads low, and it failed its check on films. For about 55 bulk oxide glasses at room temperature, it gave a median 0.8 of the measured value, and 0.65 to 1.1 for eight in ten. About a quarter of those were measured as diffusivities, which we multiplied by our own heat capacities. For 19 oxide and nitride films the median was 0.8 too, but that range was 0.5 to 1.6, and it predicted the changes between one laboratory's films no better than assuming none. In–Zn and In–Ga–Zn oxides read 0.45 to 0.75, and no oxide of Hf or Zr could be checked. Other temperatures are nearly unchecked, and the cold values can be much lower still, as Si₃N₄'s was at 100 K.", "at_300_k_w_per_m_k": 0.805, "along_x_y_and_z_at_300_k_w_per_m_k": [0.878, 0.773, 0.765], "by_temperature_w_per_m_k": {"100 K": 0.446, "150 K": 0.589, "200 K": 0.688, "250 K": 0.757, "300 K": 0.805, "400 K": 0.863, "500 K": 0.894, "600 K": 0.913}}, "dielectric_response": {"method": "Perturbation theory in r²SCAN+rVV10 by our DFT code, on a shifted 2×2×2 mesh, with the ions' part from the harmonic modes at Γ. One soft mode can dominate that part in a cell.", "known_error": "These weren't themselves checked against measurements. In 356 oxide cells both constants were a median 2% above those of a method in VASP, whose static constant erred by about 25% against measured oxides. That one was 1.6 to 1.8 times too high for five of nine films with much La or Zr, and only 0.4 to 0.6 of the four highest measured constants, those of Nb₂O₅, SrTa₂O₆, LaLuO₃ and a bismuth borate.", "electronic_dielectric_constant": 4.27, "static_dielectric_constant": 16.1, "mean_born_charges_e": {"Ga": 3.01, "In": 3.27, "O": -2.12}}, "run_times": ["r²SCAN+rVV10 relaxation, perturbation theory with a field and Allen–Feldman sums in our DFT code (100 atoms): 565 s on 16 vCPUs (AMD EPYC)."]}